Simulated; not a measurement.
{"material": "amorphous SiO₂/largely crystalline HfO₂ with an oxide layer of 50% Po and 50% Zr", "family": "dipole layers between amorphous silica and largely crystalline hafnia", "design": {"dopant": "Zr", "codopant": "Po", "share": 50}, "added_cations_1e14_per_cm2": {"Po": 3.63, "Zr": 3.63}, "method": "Learned potentials made this structure. NEP89 quenched the two films, and PET-MAD relaxed them, and then, with every mass set to 25 u, melted the middle of the stack at 5000 K, held it at 3200 K for 4.5 ps, cooled it to 1400 K in 9 ps and then to 100 K, and relaxed it. r²SCAN at 500 eV (PAW, Γ point, dipole correction) then relaxed it for up to 12 steps, towards 0.12 eV/Å. Atoms tagged 0 stayed where the potentials put them, and those tagged 2 moved as one body. The undoped stacks' and crystalline oxides' values were calculated beforehand in the DFT code, with the same PAW files. A threshold shift is the vacuum step of a blank, which is the same stack with a layer of HfO₂, less this stack's.", "check_against_measurements": "This method missed its check: for six elements, differences between mean shifts were 0.32 V off, where 0.25 was allowed and predicting no change gives 0.44. That supports a large change's direction, and not its size. The other quantities are unchecked. No measured shift was compared for Po. No measured shift was compared for Zr.", "limits": "There is no silicon channel, gate metal or fixed charge, and the layer was put at the interface by hand. The potentials have no explicit long-range electrostatics. PET-MAD's energies favour large dipoles more than r²SCAN's do, so it probably exaggerates differences between layers. The slab's free faces can set its gap. The melt's height is fixed by an assumed volume for each oxide, which the added thickness mostly repeats.", "note": "This is one small glass. Its step scatters from glass to glass by 0.6 to 1.2 V, depending on the layer, so only the mean of many is a prediction. A state's shares are as the DFT code divides it among the atoms, and another division would give other shares.", "zero_of_the_shifts": "The blank only adds HfO₂ to HfO₂, which should shift nothing, yet its vacuum step lies 0.26 ± 0.05 V from that of the stack with no layer, for an unknown cause. So the zero of these shifts is unsure by about that much, and those from the blank were mostly more negative than the measured ones.", "threshold_shift_of_all_cells_V": {"mean": -0.656, "standard_error": 0.065, "cells": 125, "mean_from_the_stack_with_no_layer": -0.385}, "r2SCAN": {"vacuum_step_hafnia_less_silica_eV": -0.678, "slab_gap_eV": 2.192, "highest_filled_state_shares": {"O": 0.95, "Si": 0.0, "Hf": 0.05, "Po": 0.0, "Zr": 0.0}, "lowest_empty_state_shares": {"O": 0.47, "Si": 0.04, "Hf": 0.0, "Po": 0.49, "Zr": 0.0}, "threshold_shift_V": -1.266, "largest_force_left_eV_per_angstrom": 0.076, "dopants": {"Po": {"effective_coordination_number": 3.51, "oxygen_bond_angstrom": 2.057, "share_of_its_oxygens_on_Si": 0.38, "share_of_its_oxygens_on_Hf": 0.31}, "Zr": {"effective_coordination_number": 5.79, "oxygen_bond_angstrom": 2.118, "share_of_its_oxygens_on_Si": 0.29, "share_of_its_oxygens_on_Hf": 0.67}}, "Si_O_Si_bridges": 41, "oxygens_on_one_Si": 14, "O_O_bonds": 0}, "structure_from_the_learned_potentials": {"cell_angstrom": [10.5, 10.5, 30.0], "elements": "O O O O O Si Si O Si Si Si Si O O O O O O Si O O O Si O Si Si O Si Si O O O O O O Si O O O O Si O O O O Si Si Si O O O Si Si Si O O O O O O O Si O O O Si O O Si Si O O Hf Hf O Hf Hf O Hf O O O O O Hf O O O O Hf O O Hf Hf Hf Hf Hf O Hf O O Hf Hf O O O O O O O O Hf O O Hf O Hf O O O O O Hf O O Hf O O O O O Hf O O O O Hf O Hf O O O Hf O O O O O Po Zr O O O O Po Zr Po O O O O O O O Zr Po Zr O", "tags": "111000101010110100111100010011000101110011101011010100111101110001110000212121122211121111122121111122212111222222222221211111122122211121121222111111111111111111111111", "positions_angstrom": [[7.292, 0.329, 10.203], [2.441, 5.824, 10.866], [8.896, 4.946, 13.883], [3.056, 2.138, 5.549], [9.836, 2.84, 7.842], [6.588, 8.017, 8.798], [7.532, 4.103, 13.894], [6.633, 6.939, 7.594], [3.261, 9.854, 10.295], [5.746, 5.693, 7.106], [6.023, 2.962, 11.689], [9.728, 3.36, 6.287], [9.652, 9.711, 10.578], [0.52, 9.177, 12.638], [7.892, 8.933, 8.644], [4.916, 6.477, 12.175], [4.562, 0.267, 6.716], [6.863, 2.815, 7.782], [6.083, 7.594, 11.86], [2.29, 3.751, 15.956], [6.554, 10.372, 15.168], [6.529, 7.352, 10.292], [1.737, 2.535, 6.382], [1.404, 1.349, 7.459], [3.181, 6.99, 6.962], [2.579, 7.222, 10.076], [0.522, 5.616, 8.791], [4.098, 9.515, 7.583], [10.045, 8.259, 13.603], [4.262, 6.84, 19.084], [2.936, 9.624, 8.734], [5.341, 8.984, 8.472], [10.031, 4.957, 6.412], [1.11, 7.984, 10.159], [1.696, 6.51, 6.561], [4.878, 5.198, 13.178], [1.859, 10.373, 10.942], [7.782, 9.206, 18.616], [3.284, 7.019, 8.596], [5.412, 4.876, 8.468], [0.631, 9.268, 11.024], [0.504, 2.04, 9.894], [4.795, 3.82, 12.291], [1.871, 3.975, 7.151], [4.522, 0.334, 10.429], [6.883, 3.196, 6.187], [10.209, 5.396, 13.09], [2.264, 4.287, 14.405], [3.531, 8.483, 6.46], [3.578, 5.187, 14.126], [0.426, 2.668, 5.427], [7.42, 7.898, 17.663], [5.512, 3.273, 8.582], [0.095, 1.511, 8.414], [6.043, 1.398, 12.18], [7.38, 3.554, 12.331], [5.611, 2.678, 16.744], [10.392, 4.442, 11.738], [6.562, 4.777, 6.057], [3.475, 9.318, 18.712], [8.732, 9.07, 13.972], [8.567, 10.126, 9.452], [9.449, 0.382, 8.316], [4.343, 6.039, 6.382], [8.344, 2.953, 5.579], [5.973, 0.138, 11.149], [5.773, 2.892, 10.107], [3.529, 8.332, 10.856], [0.892, 5.282, 7.252], [4.426, 1.811, 6.34], [4.299, 2.592, 7.763], [5.72, 2.302, 5.492], [7.457, 1.807, 24.143], [2.088, 0.428, 19.244], [2.204, 0.663, 24.563], [7.647, 8.203, 20.473], [3.957, 1.814, 24.143], [7.475, 6.795, 18.86], [0.359, 8.108, 20.347], [2.201, 5.917, 24.571], [0.454, 3.067, 22.564], [9.204, 8.357, 24.512], [5.74, 8.904, 20.828], [2.163, 9.545, 20.919], [4.082, 2.806, 20.471], [5.709, 0.663, 24.566], [9.383, 1.87, 17.154], [4.431, 8.264, 15.15], [10.472, 2.792, 14.869], [7.169, 2.924, 20.458], [9.23, 6.849, 20.708], [0.452, 5.592, 22.756], [3.952, 7.067, 24.14], [0.342, 3.174, 16.823], [9.205, 9.724, 23.034], [3.652, 2.471, 17.266], [2.57, 5.569, 19.037], [2.272, 3.002, 13.352], [9.226, 0.306, 18.5], [3.831, 0.863, 16.024], [9.202, 5.915, 24.573], [0.454, 1.81, 24.143], [5.706, 9.728, 23.038], [0.017, 1.343, 19.702], [5.704, 5.919, 24.57], [9.239, 4.008, 20.75], [3.755, 3.973, 18.722], [4.022, 0.086, 13.504], [7.457, 0.342, 22.745], [5.704, 3.105, 24.518], [9.205, 3.102, 24.526], [2.204, 9.731, 23.034], [2.201, 8.358, 24.506], [0.453, 8.318, 22.553], [7.455, 7.064, 24.143], [0.453, 0.345, 22.748], [9.204, 4.474, 23.051], [7.464, 3.065, 22.564], [5.7, 8.359, 24.512], [0.696, 4.328, 18.803], [3.955, 8.319, 22.554], [8.363, 7.67, 16.366], [0.658, 3.066, 20.48], [7.662, 1.615, 18.891], [2.429, 6.522, 17.293], [0.269, 8.335, 16.874], [0.403, 7.884, 14.906], [7.459, 8.314, 22.556], [3.953, 5.591, 22.757], [9.945, 6.922, 12.66], [3.958, 0.345, 22.75], [5.704, 4.479, 23.048], [2.206, 3.104, 24.518], [9.174, 9.495, 20.833], [9.664, 9.887, 16.799], [3.901, 1.389, 18.895], [0.452, 7.066, 24.14], [5.692, 1.697, 20.785], [3.831, 8.286, 20.402], [9.203, 0.658, 24.564], [2.271, 1.785, 20.743], [7.456, 5.591, 22.756], [2.201, 4.478, 23.047], [3.956, 3.067, 22.561], [5.919, 9.23, 11.908], [5.661, 4.23, 20.957], [5.988, 8.02, 16.958], [2.052, 7.007, 20.409], [1.23, 4.192, 10.222], [9.131, 5.388, 19.029], [7.397, 4.176, 18.822], [9.241, 4.456, 17.116], [6.193, 5.03, 14.122], [0.601, 9.456, 18.8], [0.682, 1.65, 13.438], [7.018, 8.468, 14.872], [2.765, 9.192, 14.347], [1.653, 1.851, 17.71], [2.289, 4.324, 20.918], [0.998, 5.231, 14.052], [1.443, 0.404, 14.738], [7.572, 2.99, 15.034], [6.966, 7.391, 13.185], [2.224, 9.034, 16.403], [7.617, 2.973, 17.188], [5.26, 1.324, 14.697], [3.861, 7.954, 17.211], [10.354, 7.042, 18.457]]}, "structure_after_r2SCAN": {"cell_angstrom": [10.5, 10.5, 30.0], "elements": "O O O O O Si Si O Si Si Si Si O O O O O O Si O O O Si O Si Si O Si Si O O O O O O Si O O O O Si O O O O Si Si Si O O O Si Si Si O O O O O O O Si O O O Si O O Si Si O O Hf Hf O Hf Hf O Hf O O O O O Hf O O O O Hf O O Hf Hf Hf Hf Hf O Hf O O Hf Hf O O O O O O O O Hf O O Hf O Hf O O O O O Hf O O Hf O O O O O Hf O O O O Hf O Hf O O O Hf O O O O O Po Zr O O O O Po Zr Po O O O O O O O Zr Po Zr O", "tags": "111000101010110100111100010011000101110011101011010100111101110001110000212121122211121111122121111122212111222222222221211111122122211121121222111111111111111111111111", "positions_angstrom": [[7.312, 0.348, 10.183], [2.48, 5.802, 10.839], [8.902, 4.981, 13.86], [3.056, 2.138, 5.549], [9.836, 2.84, 7.842], [6.588, 8.017, 8.798], [7.562, 4.106, 13.871], [6.633, 6.939, 7.594], [3.274, 9.858, 10.295], [5.746, 5.693, 7.106], [6.053, 2.969, 11.678], [9.728, 3.36, 6.287], [9.671, 9.7, 10.564], [0.553, 9.186, 12.637], [7.892, 8.933, 8.644], [4.943, 6.486, 12.181], [4.562, 0.267, 6.716], [6.863, 2.815, 7.782], [6.129, 7.58, 11.844], [2.341, 3.644, 15.84], [6.672, 10.314, 15.182], [6.534, 7.32, 10.267], [1.737, 2.535, 6.382], [1.404, 1.349, 7.459], [3.181, 6.99, 6.962], [2.601, 7.218, 10.084], [0.522, 5.616, 8.791], [4.098, 9.515, 7.583], [10.112, 8.23, 13.61], [4.33, 6.704, 18.973], [2.936, 9.624, 8.734], [5.341, 8.984, 8.472], [10.031, 4.957, 6.412], [1.128, 7.967, 10.175], [1.696, 6.51, 6.561], [4.907, 5.198, 13.171], [1.867, 10.378, 10.928], [7.912, 9.058, 18.542], [3.284, 7.019, 8.596], [5.412, 4.876, 8.468], [0.647, 9.26, 11.028], [0.52, 2.069, 9.879], [4.826, 3.815, 12.287], [1.871, 3.975, 7.151], [4.54, 0.334, 10.428], [6.883, 3.196, 6.187], [10.218, 5.397, 13.058], [2.284, 4.235, 14.315], [3.531, 8.483, 6.46], [3.588, 5.17, 14.086], [0.426, 2.668, 5.427], [7.515, 7.757, 17.606], [5.512, 3.273, 8.582], [0.095, 1.511, 8.414], [6.108, 1.408, 12.158], [7.407, 3.594, 12.289], [5.702, 2.519, 16.68], [10.375, 4.463, 11.684], [6.562, 4.777, 6.057], [3.597, 9.197, 18.654], [8.794, 9.028, 13.977], [8.577, 10.12, 9.451], [9.449, 0.382, 8.316], [4.343, 6.039, 6.382], [8.344, 2.953, 5.579], [5.998, 0.144, 11.14], [5.76, 2.884, 10.102], [3.543, 8.337, 10.856], [0.892, 5.282, 7.252], [4.426, 1.811, 6.34], [4.299, 2.592, 7.763], [5.72, 2.302, 5.492], [7.567, 1.664, 24.074], [2.197, 0.296, 19.196], [2.314, 0.52, 24.494], [7.752, 8.06, 20.413], [4.066, 1.67, 24.074], [7.564, 6.65, 18.792], [0.452, 7.964, 20.306], [2.311, 5.774, 24.502], [0.564, 2.923, 22.495], [9.314, 8.213, 24.443], [5.844, 8.74, 20.741], [2.282, 9.407, 20.851], [4.183, 2.703, 20.399], [5.819, 0.52, 24.497], [9.467, 1.707, 17.024], [4.55, 8.202, 15.066], [10.49, 2.752, 14.766], [7.273, 2.776, 20.402], [9.322, 6.697, 20.661], [0.561, 5.449, 22.687], [4.062, 6.924, 24.072], [0.412, 3.029, 16.754], [9.314, 9.581, 22.965], [3.713, 2.351, 17.205], [2.62, 5.462, 18.948], [2.262, 3.011, 13.186], [9.354, 0.149, 18.408], [3.941, 0.728, 15.962], [9.312, 5.772, 24.505], [0.563, 1.666, 24.075], [5.815, 9.585, 22.969], [0.141, 1.214, 19.6], [5.814, 5.776, 24.501], [9.352, 3.868, 20.677], [3.813, 3.869, 18.613], [4.171, 0.065, 13.442], [7.566, 0.198, 22.677], [5.813, 2.962, 24.449], [9.315, 2.958, 24.457], [2.313, 9.587, 22.965], [2.311, 8.215, 24.438], [0.563, 8.175, 22.485], [7.564, 6.921, 24.074], [0.563, 0.202, 22.679], [9.314, 4.331, 22.982], [7.573, 2.921, 22.496], [5.81, 8.216, 24.444], [0.782, 4.177, 18.712], [4.065, 8.176, 22.486], [8.405, 7.513, 16.281], [0.765, 2.927, 20.416], [7.81, 1.481, 18.833], [2.41, 6.525, 17.236], [0.473, 8.173, 16.854], [0.508, 7.806, 14.865], [7.569, 8.17, 22.487], [4.063, 5.448, 22.689], [10.005, 6.925, 12.617], [4.067, 0.202, 22.681], [5.814, 4.336, 22.979], [2.316, 2.961, 24.449], [9.284, 9.353, 20.759], [9.819, 9.697, 16.739], [3.987, 1.281, 18.813], [0.562, 6.923, 24.071], [5.78, 1.568, 20.683], [3.936, 8.136, 20.333], [9.313, 0.515, 24.495], [2.376, 1.658, 20.681], [7.566, 5.448, 22.688], [2.311, 4.334, 22.978], [4.066, 2.924, 22.492], [5.982, 9.219, 11.861], [5.768, 4.1, 20.871], [6.07, 7.934, 16.932], [2.149, 6.87, 20.343], [1.228, 4.216, 10.224], [9.218, 5.242, 18.983], [7.481, 4.031, 18.765], [9.318, 4.307, 17.054], [6.214, 5.021, 14.124], [0.731, 9.304, 18.752], [0.726, 1.624, 13.362], [7.073, 8.396, 14.86], [2.902, 9.225, 14.317], [1.746, 1.705, 17.608], [2.388, 4.203, 20.824], [1.02, 5.194, 13.988], [1.576, 0.456, 14.644], [7.614, 2.953, 14.963], [7.058, 7.356, 13.12], [2.352, 9.013, 16.344], [7.717, 2.834, 17.144], [5.395, 1.253, 14.708], [3.955, 7.873, 17.139], [10.442, 6.888, 18.418]]}, "run_times": ["melt and quench of 2 cells with the learned potential PET-MAD, 64 runs (168 atoms): 2,238 to 5,325 s each on 4 vCPUs (AMD EPYC, Intel Xeon).", "r²SCAN relaxation, 127 runs (168 atoms): 553 to 5,381 s each on 16 vCPUs (AMD EPYC, Intel Xeon).", "HSE06 single point, 4 runs (168 atoms): 785 to 1,457 s each on 16 vCPUs (AMD EPYC, Intel Xeon)."]}